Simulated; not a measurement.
{"property": "core-level binding energies and their shifts (XPS)", "surface": "bare CoSi₂(111), ending in a Si–Co–Si trilayer", "species": "tBuOH (tert-butanol), adsorbed whole. Its O is bonded to 1 Si of the surface.", "structure_from": "r²SCAN+rVV10 in our DFT code relaxed it, after a search with a learned potential. It's the lowest structure found in which the adsorbate stays whole, and its reactions, which may lead lower, weren't searched for. In that functional it lies at -0.95 eV from the clean slab and the free adsorbate.", "series": ["Core levels after adsorption of water and the alcohols, ROH, on bare CoSi₂(111), ending in a Si–Co–Si trilayer, changing the group R", "Core levels after adsorption of tBuOH on bare silicides and aluminides, changing the compound"], "slab": "The slab was cut from the bulk crystal, with 3 Si–Co–Si trilayers. The lowest is held at the bulk's places. Here its cell has 54 Si, 27 Co, 4 C, O and 10 H in all, on 1.10 nm², which makes 0.91 of the added species per nm².", "definition": "A binding energy is the energy that takes one electron out of that atom's core shell, with the other electrons relaxed and the nuclei held, as in the main line of an X-ray photoelectron spectrum (XPS). It counts from the Fermi level. For a shift from a gas, the clean face's work function is added. A shift is this line less the other, so that a positive one is a higher binding energy. Its initial-state part is the change in the depth of the shell's Kohn–Sham level without a hole, and its final-state part is the rest, which is negative where the hole is better screened. Satellites, multiplets and vibrations are left out.", "method": "Plane-wave PAW DFT in VASP 6.6.1, in r²SCAN, RPBE and PBEsol, all on that one structure, with a cutoff of 450 eV, real-space projectors, Gaussian smearing of 0.15 eV, a shifted 3×3 mesh, and the Coulomb kernel cut off across the vacuum. The PAW files are Si_GW, Co, C, O and H. Each energy is the difference of two self-consistent total energies, with and without the hole (ΔSCF). The hole is spherical and has no spin, and the rest of the core is frozen. The runs have no spin. The electron goes to the Fermi level. Our own classical correction, for a charge and its mirror image with the calculated dipole, takes out the repulsion of the hole's periodic images. Charges are Bader's, from critic2, and count the hole's own. They're only a rough guide to a shift, since a hole makes its atom's basin swell, and the border between two atoms of one element moves easily. So a species' gain of Bader electrons overstates what the hole draws from the slab, most of all where its atom is bonded to the surface. A bond here is a distance within about 0.4 Å of the sum of two covalent radii.", "scale": "The calculation gives only differences, so each functional is made to match one measured line of each element, which no shift depends on: O 1s at 539.9 eV in H2O gas (as given by Ozaki et al., 2016); C 1s at 290.84 eV in CH4 gas (as given by Wang and Chong, 2025); Si 2p3/2 at 107.1 eV in SiH4 gas (our estimate from the 107.3 eV that Ozaki et al., 2016 give for Si 2p, which we take for the doublet's centre); Co 2p3/2 at 778.06 eV from the Fermi level in CoTe₂ (as given by Shelke et al., 2025).", "known_errors": "Our lab check was on faces of metals, clean and with atoms or small molecules. r²SCAN missed 19 measured shifts of the substrate's own top atoms by 0.07 eV on average, or 20% of their mean size (RPBE by 0.06 eV and PBEsol by 0.06 eV), and by 0.1 at most, and had the right sign in 15 of the 15 of 0.2 eV or more. It missed 34 binding energies by 0.20 eV on average, or 0.05% (RPBE by 0.26 eV and PBEsol by 0.27 eV), and by 0.7 at most. In a change of those from one species or surface to another it missed by 0.29 eV, or 23% of the changes' mean size. That met our own marks. It had no case like this one, with such a species on this sort of substrate, so these values' errors may be larger. The scale of Co is set in a metallic crystal, and carries over to other materials less well. On such scales r²SCAN's binding energies of gases were off from measurements by -0.1 to +0.1 eV for Sn, -1.2 to -0.3 eV for Ti, -1.1 to -0.3 eV for Cr, +0.3 to +0.4 eV for Fe and +0.2 to +0.9 eV for Co (at most 0.3%), and no other element was tested. A distance between such a line and another element's has that error too, and shifts between like compounds should be surer. On the molecules by which we chose the PAW files, r²SCAN's shifts differed on average from those of all-electron PySCF, whose whole core relaxes, by 0.03 eV for O (2%; 8 molecules; 0.05 eV in the final-state part alone), 0.05 eV for C (1%; 10 molecules; 0.03 eV in the final-state part alone), 0.18 eV for Si (7%; 6 molecules; 0.11 eV in the final-state part alone) and 0.04 eV for Co (5%; 2 molecules; 0.17 eV in the final-state part alone). In tests on Al, Cu or Ru, a line moved by 0.02 eV on average and 0.07 at most with the holes twice as far apart, at the same coverage (6 holes, in PBEsol); by 0.01 eV on average and 0.02 at most with a finer k-mesh (6 holes, in PBEsol); by 0.04 eV on average and 0.14 at most with a cutoff of 600 eV and exact projectors (6 holes, in r²SCAN). At the top of a tall species the holes' distance moved one by 0.11 eV. No thicker slab of a metal was tested. No shift of a surface species from a free molecule was checked against measurements, and such a one also has the error of the face's vacuum level. The lines are for this coverage, and include the field of the species in the other cells. In three PBEsol tests outside metals, a quarter of the coverage moved a line by 0.14 to 0.37 eV, or 14 to 27% of the species' change to the vacuum level. A line also depends on its structure: bonds 0.02 Å shorter moved one molecule's Hf 4f by 0.22 eV.", "substrate": {"about": "Its own lines are of a hole in a supercell of 81 atoms of the bulk crystal, at the slab's calculated lattice. The scales' crystals have lattices of their own, so even a pure metal's line can differ a little from the one that sets its scale.", "binding_energy_eV": {"Co 2p3/2": {"r²SCAN": 778.54, "RPBE": 778.61, "PBEsol": 778.59}, "Si 2p3/2": {"r²SCAN": 99.39, "RPBE": 99.5, "PBEsol": 99.58}}, "clean_face's_work_function_eV": {"r²SCAN": 5.29, "RPBE": 5.06, "PBEsol": 5.2}, "work_function_with_the_species_in_r²SCAN_eV": 3.92}, "lines": [{"line": "O 1s", "atom": "O1", "which_is": "O in tBuOH, bonded to H and C, and to Si of the surface", "atoms_like_it_with_itself": 1, "bond_lengths_ang": {"H": [0.98], "C": [1.52], "surface Si": [1.88]}, "height_over_the_clean_face's_outermost_heavy_atom_ang": 1.7, "binding_energy_eV": {"r²SCAN": 533.44, "RPBE": 533.41, "PBEsol": 533.47}, "shifts": [{"from": "free tBuOH's O bonded to H and C", "eV": {"r²SCAN": 0.45, "RPBE": 0.24, "PBEsol": 0.33}, "initial-state_part_in_r²SCAN_eV": 3.6, "final-state_part_in_r²SCAN_eV": -3.15}], "in_r²SCAN": {"bader_charge_without_and_with_the_hole_e": [-1.32, -0.9], "species'_gain_of_bader_electrons_with_the_hole": 0.4, "correction_for_the_hole's_images_already_included_eV": -0.04}}, {"line": "C 1s", "atom": "C2", "which_is": "C in tBuOH, bonded to 3 C and O", "atoms_like_it_with_itself": 1, "bond_lengths_ang": {"C": [1.51, 1.51, 1.52], "O": [1.52]}, "height_over_the_clean_face's_outermost_heavy_atom_ang": 3.1, "binding_energy_eV": {"r²SCAN": 286.97, "RPBE": 286.9, "PBEsol": 286.98}, "shifts": [{"from": "free tBuOH's C bonded to O and 3 C", "eV": {"r²SCAN": 0.06, "RPBE": -0.17, "PBEsol": -0.13}, "initial-state_part_in_r²SCAN_eV": 2.3, "final-state_part_in_r²SCAN_eV": -2.24}], "in_r²SCAN": {"bader_charge_without_and_with_the_hole_e": [0.35, -0.67], "species'_gain_of_bader_electrons_with_the_hole": 0.51, "correction_for_the_hole's_images_already_included_eV": -0.09}}, {"line": "C 1s", "atom": "C3", "which_is": "C in tBuOH, bonded to 3 H and C", "atoms_like_it_with_itself": 3, "bond_lengths_ang": {"H": [1.09, 1.09, 1.09], "C": [1.51]}, "height_over_the_clean_face's_outermost_heavy_atom_ang": 3.3, "doubt": "With a hole in every cell the work function is under 2 eV, so the species probably draws too many electrons. In one such test, putting the holes twice as far apart cut those by 30%, and the line by 0.11 eV.", "binding_energy_eV": {"r²SCAN": 285.11, "RPBE": 285.18, "PBEsol": 285.11}, "shifts": [{"from": "free tBuOH's C bonded to 3 H and C", "eV": {"r²SCAN": -0.07, "RPBE": -0.2, "PBEsol": -0.2}, "initial-state_part_in_r²SCAN_eV": 1.64, "final-state_part_in_r²SCAN_eV": -1.71}], "in_r²SCAN": {"bader_charge_without_and_with_the_hole_e": [0.01, -1.13], "species'_gain_of_bader_electrons_with_the_hole": 0.29, "range_of_the_like_atoms'_initial-state_shifts_from_this_one_eV": [-0.04, 0.26], "correction_for_the_hole's_images_already_included_eV": -0.17}}, {"line": "Si 2p3/2", "atom": "Si4", "which_is": "surface Si bonded to 3 Co and 3 Si, and to O of the species", "atoms_like_it_with_itself": 1, "bond_lengths_ang": {"Co": [2.27, 2.27, 2.3], "Si": [2.57, 2.58, 2.6], "species O": [1.88]}, "height_over_the_clean_face's_outermost_heavy_atom_ang": -0.1, "binding_energy_eV": {"r²SCAN": 99.65, "RPBE": 99.72, "PBEsol": 99.82}, "shifts": [{"from": "the substrate's own line", "eV": {"r²SCAN": 0.27, "RPBE": 0.23, "PBEsol": 0.24}, "initial-state_part_in_r²SCAN_eV": 0.34, "final-state_part_in_r²SCAN_eV": -0.07}], "in_r²SCAN": {"bader_charge_without_and_with_the_hole_e": [0.89, 0.07], "correction_for_the_hole's_images_already_included_eV": 0.0}}], "agreement_of_the_functionals": {"shifts_whose_sign_they_agree_on": 2, "shifts_whose_sign_they_disagree_on": 0, "other_shifts_within_0.1_eV_of_zero_in_one_or_more": 2, "their_mean_span": "0.15 eV, or 71% of the shifts' mean size"}, "clean_face's_top_atoms'_binding_energies_in_r²SCAN_eV": ["Si bonded to 3 Co and 3 Si, 0.0 Å deep: 98.54", "Si bonded to 4 Co and 3 Si, 1.4 Å deep: 99.23", "Si bonded to 4 Co, 2.9 Å deep: 99.33"], "structure": {"about": "In Å, with z along the outward normal. The atoms with lines are numbered, and the rest of the species and the slab's nearest atoms follow.", "cell_ang": [[11.259, 0.0, 0.0], [-5.629, 9.75, 0.0], [0.0, 0.0, 23.0]], "atoms": ["O1 0.00 0.00 0.00", "C2 0.27 0.64 1.35", "C3 1.77 0.68 1.55", "Si4 0.07 0.51 -1.81", "C -0.35 2.02 1.27", "C -0.44 -0.26 2.34", "H 1.98 1.10 2.54", "H 2.24 1.31 0.80", "H 2.20 -0.32 1.50", "H 0.13 2.62 0.50", "H -1.42 1.95 1.06", "H -0.21 2.52 2.23", "H -1.50 -0.33 2.11", "H -0.01 -1.27 2.33", "H -0.32 0.14 3.34", "H 0.22 -0.95 -0.01", "Co 1.94 1.61 -2.46", "Co -1.80 1.61 -2.48", "Co 0.07 -1.67 -2.52", "Si -1.81 -0.57 -3.18", "Si 1.96 -0.57 -3.18", "Si 0.07 2.72 -3.19", "Si 1.93 -2.73 -1.77", "Si 3.82 0.53 -1.77", "Si 1.94 3.77 -1.76", "Si -1.81 3.77 -1.78", "Si -1.80 -2.73 -1.77"]}, "run_times": ["the ground state of a slab in VASP, in PBEsol and then RPBE and then r²SCAN (96 atoms): 2,412 s on 16 vCPUs (AMD EPYC).", "a core hole of a slab in VASP, in PBEsol and then RPBE and then r²SCAN, 4 runs (96 atoms): 1,337 to 1,736 s each on 16 vCPUs (AMD EPYC, Intel Xeon)."]}